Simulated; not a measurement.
{"material": "amorphous Nb₇₀Si₃₀", "nominal_atomic_percent": {"Nb": 70, "Si": 30}, "how_its_cells_were_made": "The learned potential PET-MAD-S 1.6 cooled 6 melts of about 100 atoms (starting temperature 2500 to 2700 K) at 28 to 30 K/ps, with its pressure corrected to DFT's, to 45% of their starting temperature, and then to 300 K in a few ps. VASP, in r²SCAN at one k-point, without spin, then relaxed each glass's atoms and volume at 0 K. So fast a quench leaves more disorder than a real glass has, and the composition may really crystallise or unmix.", "cell": "Number 5 of 6. One cell's values scatter about the glass's.", "atoms_in_the_cell": {"Nb": 70, "Si": 30}, "structure": {"method": "A learned potential's quench, relaxed in r²SCAN by VASP.", "cubic_cell_side_angstrom": 11.922, "positions_angstrom": {"Nb": [[7.35, 2.99, 5.77], [11.73, 5.7, 4.77], [9.53, 10.3, 10.23], [0.43, 6.3, 7.27], [7.33, 4.75, 2.55], [6.68, 4.3, 8.9], [10.44, 4.27, 2.73], [3.11, 11.89, 11.04], [10.04, 7.59, 3.2], [3.18, 9.91, 5.28], [10.39, 3.9, 6.22], [7.68, 11.85, 4.99], [3.0, 10.2, 8.47], [1.52, 7.69, 3.94], [1.68, 4.11, 3.21], [2.73, 1.2, 1.84], [9.13, 2.92, 8.44], [7.4, 10.48, 0.2], [5.31, 2.33, 10.29], [2.77, 0.81, 6.44], [4.27, 3.41, 4.3], [6.09, 5.43, 5.81], [1.24, 4.22, 0.48], [10.22, 10.97, 3.06], [9.69, 7.23, 6.27], [4.5, 8.37, 3.48], [6.91, 5.33, 11.65], [11.07, 2.96, 10.68], [6.26, 1.97, 3.08], [4.41, 4.16, 1.4], [7.75, 8.08, 10.63], [3.03, 6.87, 11.67], [11.86, 1.62, 2.2], [9.26, 2.01, 3.8], [7.96, 1.49, 10.88], [10.25, 0.37, 0.16], [11.4, 0.5, 5.16], [3.03, 7.42, 9.0], [0.55, 7.8, 0.45], [1.51, 3.42, 6.27], [9.99, 5.84, 0.31], [2.72, 9.67, 1.66], [1.38, 11.15, 3.67], [7.16, 7.45, 4.39], [5.27, 0.54, 0.78], [11.7, 9.14, 5.3], [6.11, 11.26, 9.77], [10.12, 10.71, 7.27], [9.95, 9.12, 0.81], [2.87, 6.28, 2.25], [2.02, 2.53, 9.37], [5.17, 11.16, 6.89], [7.08, 6.98, 8.11], [9.81, 5.74, 9.03], [11.77, 1.51, 7.68], [3.95, 4.69, 10.36], [0.13, 8.78, 8.64], [6.97, 1.13, 7.82], [4.63, 9.4, 11.13], [0.67, 5.78, 10.17], [7.52, 9.64, 2.81], [5.53, 7.33, 1.23], [4.43, 3.1, 7.36], [0.49, 11.6, 9.67], [4.64, 11.61, 3.7], [3.06, 5.79, 5.79], [4.8, 8.02, 6.5], [7.44, 9.57, 7.22], [8.99, 2.93, 1.1], [0.54, 10.95, 0.68]], "Si": [[3.21, 2.54, 11.7], [9.33, 1.32, 6.44], [8.33, 5.05, 7.03], [9.99, 0.71, 9.37], [8.09, 0.39, 2.01], [6.48, 2.92, 0.66], [1.97, 8.26, 6.73], [5.4, 1.38, 5.53], [5.28, 9.99, 1.61], [1.98, 9.41, 10.79], [4.04, 0.76, 8.72], [1.93, 1.72, 4.21], [11.72, 2.92, 4.38], [8.79, 4.05, 10.7], [8.07, 7.26, 1.42], [10.54, 7.74, 10.58], [0.06, 9.23, 2.55], [9.38, 8.38, 8.52], [5.41, 9.01, 8.76], [5.35, 6.98, 10.36], [6.03, 9.78, 4.96], [0.99, 1.45, 11.69], [0.87, 10.92, 6.97], [8.84, 5.32, 4.59], [9.04, 9.48, 4.99], [2.4, 4.87, 8.24], [0.16, 6.04, 2.15], [11.8, 3.99, 8.42], [5.11, 5.81, 3.45], [4.69, 5.72, 7.93]]}}, "density": {"method": "The volume that VASP's r²SCAN gave after the learned potential's quench.", "known_error": "Against 31 measured amorphous metals it was 3% high on average, and its root-mean-square error in a change was 9%.", "g_per_cm3": 7.2}, "resistivity": {"method": "Calculated by the Kubo–Greenwood formula, in r²SCAN without spin, by our plane-wave PAW DFT code, at 500 eV on a shifted 3×3×3 mesh. The formula's delta function is broadened to a half-width of 0.1 eV at 1/e of its height. The conductivity is averaged over the axes. The structure is VASP's relaxed one, with no thermal motion, so the temperature enters only by the Fermi function. Spin–orbit coupling, localisation beyond the cell, and a real sample's impurities, voids and surfaces are left out.", "known_error": "It narrowly missed our bar on 93 measured amorphous metals with under 40% of Mn, Fe and Co. It was about 10% low on average, and the root-mean-square error of the logarithm was 26% (32% among films), against 53% for one constant. By a split made afterwards, the 71 that are based on transition metals give 21% against 28%, with 83% of clearly different pairs in the right order, where our bar is 85%. All ten that measure over 300 µΩ cm came out at 0.4 to 0.7 of that. Only one of the 93 held nitrogen, and none was a boride or phosphide of an early transition metal.", "at_300_k_microohm_cm": 169.0, "at_other_broadenings_microohm_cm": {"0.05 eV": 191.0, "0.2 eV": 165.0, "0.4 eV": 159.0}, "notes_on_the_results": {"cautions": ["Among the checked alloys that were calculated at 100 to 200 µΩ cm, one constant did as well as this method (22%), so a small difference from another such alloy may not be real."]}}, "density_of_states": {"method": "Our sums over the same levels, in r²SCAN without spin, by our plane-wave PAW DFT code, each broadened by exp(−x²/s²) with s = 0.15 eV, and counting both spins.", "known_error": "It wasn't checked against measurements. A measured Sommerfeld coefficient is larger than the bare one, by the electrons' coupling to vibrations and spins.", "at_the_fermi_level_per_ev_and_atom": 0.6}, "run_times": ["r²SCAN ground state and Kubo–Greenwood sums in our DFT code (100 atoms): 202 s on 16 vCPUs (AMD EPYC)."]}